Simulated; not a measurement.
{"formula": "FeAgZn4", "space_group": "P4/mmm", "property": "magnetic ground state among collinear orders", "method": {"name": "r²SCAN", "program": "our DFT code", "known_error": "On metals of V to Ni other than oxides and halides in our tests, it told rightly whether a magnet has a net moment or is an antiferromagnet in 82 of 96, made strong magnets' net moments 14% too large on average, and gave moments to 13 of 22 that have no magnetic order. Its competing phases and elements may have used any of our builds. Put on one zero, their energies agreed within 0.13 meV per atom in nine of ten, but about one magnetic run in fifty ended in another state."}, "notes": ["The moments are spins alone, and a site's is that within a sphere whose radius is about 0.4 of its atom's shortest bond.", "A label such as Zn2 counts that element's sites, in the structure's order.", "Moments that are too large can reverse the polarisation's sign, as they do in iron.", "r²SCAN puts the magnetic metals Cr, Fe and Co too low in energy beside many of their compounds, so one that has been made can seem unstable, most of all where that element is among its competing phases.", "In our tests r²SCAN made most magnetic metals' net moments too large, a few by over half. A weak moment can be several times too large, and even a large one may not be real."], "caution": "Some of these results are doubtful; see the notes after them.", "structure": {"cell": {"a": 2.726, "c": 11.372}, "sites": [["Fe", "1a", 0, 0, 0], ["Ag", "1d", 0.5, 0.5, 0.5], ["Zn", "2g", 0, 0, 0.3202], ["Zn", "2h", 0.5, 0.5, 0.1563]], "relaxed_in": "r²SCAN", "starting_structure": "a calculated one from the Alexandria database"}, "values": {"magnetic_order": "ferromagnetic", "kind_of_order_is_decided_in_this_method": false, "net_moment_μB_per_formula_unit": 2.75, "magnetisation_T": 0.38, "site_moments_μB": {"Fe": 2.9, "Zn2": -0.04}, "spin_polarisation_at_fermi_level_percent": -17, "list_of_orders": [{"order": "spins opposed in none of the Fe–Fe pairs at 2.74 Å and all at 11.28 Å", "energy_meV_per_magnetic_atom": -11.7}, {"order": "parallel spins", "energy_meV_per_magnetic_atom": 0}, {"order": "spins opposed in none of the Fe–Fe pairs at 2.74 Å and half at 11.28 Å", "energy_meV_per_magnetic_atom": 2.6}, {"order": "spins opposed in 1/4 of the Fe–Fe pairs at 2.74 Å and all at 11.28 Å", "energy_meV_per_magnetic_atom": 101}, {"order": "spins opposed in all of the Fe–Fe pairs at 2.74 Å and all at 11.28 Å", "energy_meV_per_magnetic_atom": 308}]}, "ground_state": {"method": "r²SCAN", "program": "our DFT code", "energy_above_hull_meV_per_atom": 41}, "repeats": [{"of": "relaxation and ground state", "report": ["VASP relaxed FeAgZn₄ again in r²SCAN, from our DFT code's structure but with its own starting spins, with VASP's own PAW files and energies of the elements. Our DFT code's values are in brackets.", "It has space group P4/mmm, with a = 2.742 Å (2.726 Å), c = 11.245 Å (11.372 Å), and no atom shifted by more than 0.002 Å within the cell.", "Formation energy: 0.003 eV per atom (0.002).", "Volume: 14.09 Å³ per atom (14.08).", "Gap: 0.00 eV (0.00).", "Net moment: 2.72 μB per formula unit (2.75).", "Largest site moment: 2.89 μB (2.90).", "Magnetism: undecided, since the lowest states are too close to rank with confidence. One has opposed spins and no net moment, and the results here are for another, which is ferromagnetic, with a net moment of 2.72 μB per formula unit (μ₀M = 0.375 T). The moments within atomic spheres, whose radii are about 0.4 of each atom's shortest bond and so grow with it, are Fe 2.89, Zn2 −0.04 μB.", "This is the lowest state found from ten collinear starts. On the structure relaxed from parallel spins, rougher runs with fewer k-points give the states these energies in meV per Fe, by the share of Fe–Fe pairs that are opposed: none at 2.75 Å and all at 11.17 Å, −9.9; none at 2.75 Å and half at 11.17 Å, −6.5; parallel, 0; 1/4 at 2.75 Å and all at 11.17 Å, +95; all at 2.75 Å and all at 11.17 Å, +282. With each relaxed and with the full k-points, the best other state lies 0.4 meV per Fe higher. The list leaves out further states, from +167 up."], "run_times": {"this_calculation": ["VASP, r²SCAN single point, 11 runs: from 2.0 min (6 atoms, 392 k-points, light settings) to 20 min (12 atoms, 200 k-points, spin-polarised, light settings) on 4 vCPUs (AMD EPYC), summing to 90 min.", "VASP, r²SCAN single point, 8 runs (spin-polarised): from 5.7 min (12 atoms, 200 k-points, light settings) to 29 min (12 atoms, 288 k-points) on 16 vCPUs, summing to 2.2 h.", "The learned potential PET-OMat, finite-difference Hessian to precondition DFT's relaxation, 5 runs: from 9 s (6 atoms) to 11 s (12 atoms) on 4 vCPUs (AMD EPYC), summing to 52 s.", "VASP, r²SCAN relaxation, 6 runs (spin-polarised): from 3.1 min (6 atoms, 256 k-points, 2 steps) to 57 min (12 atoms, 288 k-points, 3 steps) on 16 vCPUs, summing to 2.7 h.", "VASP, r²SCAN single point with band energies (6 atoms, 576 k-points, bands at 145 k-points, spin-polarised): 8.2 min on 16 vCPUs (AMD EPYC).", "Together these used 86 vCPU-hours."]}}], "notes_on_the_results": {"notes": ["By their coarse meshes of k-points, the list's energies can be several meV off.", "The polarisation is averaged over about 0.1 eV, and is negative since it favours the minority spin.", "The magnetic order is undecided, since the lowest states are too close to rank with confidence. One of them has opposed spins and no net moment, and the values are for another.", "This is the lowest state found from ten collinear starts. The list's distances and energies, per Fe, are from rougher runs with fewer k-points, on the structure relaxed from parallel spins. With the two compared states relaxed and with the full k-points, the best other state lies within 0.1 meV per Fe of it. The list leaves out further states, from +175 up."]}}